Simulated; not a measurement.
{"formula": "CeB6", "space_group": "Pm-3m", "property": "relaxed structure and ground state", "method": {"name": "vdW-DF-cx", "program": "VASP 6.6.1", "in_general": "The crystal is relaxed with density functional theory in VASP, a plane-wave PAW code, using vdW-DF-cx, a nonlocal van der Waals functional, with spin. DFT starts from a learned potential's guess (PET-MAD or PET-OMat) where that lies near the starting structure, and from the starting structure too where the guess goes far. A few collinear magnetic orders are tried wherever a moment survives, and the relaxation keeps the starting symmetry unless such an order lowers it. All this is at 0 K, for perfectly ordered crystals, without zero-point energy, spin–orbit coupling or a Hubbard U. VASP gives the energies, forces and stresses, and our own optimiser moves the atoms and the cell, with the stress corrected for the finite cutoff.", "caveats": ["A partly filled f shell can have several states, which VASP didn't search, so this one may not be the lowest. We haven't tested this functional against measurements on such crystals."]}, "notes": ["Ce's 4f electrons are in the valence. Functionals often place such levels poorly, and we haven't tested vdW-DF-cx on them.", "A partly filled f shell can have several states, which VASP didn't search, so this one may not be the lowest. We haven't tested this functional against measurements on such crystals."], "caution": "Some of these results are doubtful; see the notes after them.", "values": {"volume_Å3_per_atom": 9.91, "density_g_per_cm3": 4.91, "formation_energy_eV_per_atom": -0.507, "band_gap_eV": 0.0, "magnetic_order": "ferromagnetic", "net_spin_moment_μB_per_formula_unit": 0.75, "largest_atomic_spin_moment_μB": 0.67}, "structure": {"cell": {"a": 4.108}, "sites": [["Ce", "1a", 0, 0, 0], ["B", "6f", 0.1979, 0.5, 0.5]], "relaxed_in": "vdW-DF-cx", "starting_structure": "a measured one from the Crystallography Open Database", "before_relaxation": {"space_group": "Pm-3m", "cell": {"a": 4.141}, "sites": [["Ce", "1a", 0, 0, 0], ["B", "6f", 0.2011, 0.5, 0.5]]}}, "measured": ["Measured at 298 K: a = 4.141 Å (Tanaka and Ōnuki, Acta Crystallographica B, 2002; COD 2103136). The relaxed volume is 2.4% smaller. In the measured cell, the relaxed fractional coordinates put every atom within 0.02 Å of its measured place."], "notes_on_the_results": {"notes": ["Relaxed CeB₆: space group Pm-3m, 7 atoms in the primitive cell, 9.91 Å³ per atom, 4.91 g/cm³", "Neighbours: Ce has 24 B at 3.02 Å. B has 5 B (1 at 1.63 and 4 at 1.75 Å) and 4 Ce at 3.02 Å.", "Formation energy: −0.507 eV per atom, from fcc Ce (space group Fm-3m) and α-rhombohedral B (space group R-3m).", "Magnetism: undecided, since the lowest states are too close to rank with confidence. One has opposed spins and no net moment, and the results here are for another, which is ferromagnetic, with a net moment of 0.75 μB per formula unit (μ₀M = 0.126 T). The moments within atomic spheres, whose radii are about 0.4 of each atom's shortest bond and so grow with it, are Ce 0.67 μB.", "This is the lowest state found from six collinear starts. On the structure relaxed from parallel spins, rougher runs with fewer k-points give the states these energies in meV per Ce, by the share of Ce–Ce pairs that are opposed: parallel, 0; 1/3 at 4.11 Å, +5.2; half at 4.11 Å, +8.0; all at 4.11 Å, +9.1. With the full k-points, and relaxed only where that promised a gain, the best other state lies 1.2 meV per Ce higher. The list leaves out further states, from +12.9 up.", "Band gap (vdW-DF-cx): none, so it is a metal. The density of states at the Fermi level, averaged over about 0.1 eV, is 0.83 per eV per atom. Its spin polarisation is 75%, in favour of the majority spin."]}, "run_times": {"this_calculation": ["VASP, vdW-DF-cx single point, 11 runs: from 21 s (7 atoms, 5×5×5 k-mesh, spin-polarised, light settings) to 2.4 min (14 atoms, 432 k-points, spin-polarised) on 16 vCPUs (AMD EPYC), summing to 12 min.", "VASP, vdW-DF-cx single point (28 atoms, 128 k-points, spin-polarised, light settings): 3.0 min on 32 vCPUs (AMD EPYC).", "The learned potential PET-OMat, finite-difference Hessian to precondition DFT's relaxation (7 atoms): 10 s on 4 vCPUs (AMD EPYC).", "VASP, vdW-DF-cx relaxation (7 atoms, 7×7×7 k-mesh, spin-polarised, 3 steps): 67 s on 16 vCPUs (Intel Xeon).", "VASP, vdW-DF-cx single point with band energies (7 atoms, 864 k-points, bands at 78 k-points, spin-polarised): 88 s on 16 vCPUs (AMD EPYC).", "Together these used 5.5 vCPU-hours."]}}